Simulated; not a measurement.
{"defect": "a vacancy of O", "place": "9.4 Å from the electrode's outer plane at interface 2, in the monoclinic HfO₂", "stack": "monoclinic HfO₂(010) between TiN(001) electrodes", "series": ["A vacancy of O (4-fold in the interior), in a stack of monoclinic HfO₂(010) between TiN(001) electrodes, by its depth"], "model": "The clean cell has 288 atoms and an area of 107 Å², with sides of 10.6 and 10.7 Å. It repeats the electrode and the oxide with no vacuum, so it's a shorted capacitor with two interfaces, whose outer planes of metal are 21.5 Å apart. The electrode is 5 atomic planes of rock-salt TiN(001). It's strained by +2.5% and −3.0% in the plane, to fit the oxide, which has r²SCAN's lattice. The oxide has its exact formula, with no further oxygen for the electrode. From interface 1 to 2, its planes of 8 cations have 12, 12, 16, 16, 16, 16, 13 and 11 O atoms before, between and after them. The electrode has drawn O outwards, so that the oxide's outer layers are rebuilt and have O vacancies of their own. The learned potential PET-MAD annealed its faces from 2200 K, with springs that kept the electrode whole and the layers from mixing. r²SCAN took the lowest of 3 such stacks, tried 14 local disturbances on it (none of the last round lowered it by over 0.06 eV), and relaxed its atoms and period. It is one model, and a real interface has many structures. ", "method": "Plane-wave PAW DFT, with waves that fade out about a cutoff of 510 eV and end at 561, a shifted 2×2×1 k-mesh and 0.2 eV of Gaussian smearing, extrapolated to none. The meta-GGA r²SCAN and the screened hybrid HSE06 each relaxed all the atoms, and the meta-GGA LAK is a single point on r²SCAN's structures. Each functional's last run had a search for lower electronic states, and a free spin unless a note says otherwise. A hybrid gives the oxide the widest gap of these, and is the least suited to the metal. The learned potential PET-MAD relaxed 11 starts at this site. r²SCAN relaxed 3 of the resulting forms and the unrelaxed site, and then the lowest with its ions moved as for a higher and a lower charge. HSE06 began from r²SCAN's lowest, from any near rival of another charge, from the unrelaxed site, and with those moves if a level lay near the Fermi level. Before r²SCAN's lowest form was chosen, another learned potential relaxed 64 distortions of the best so far, which gave no new form to try. The lattice is the clean stack's. Every formation energy includes r²SCAN's step to a 4×4×1 mesh, which is −0.00 eV. The oxide's band edges are its bulk's in the same functional, lined up by the potential at its inner atoms. The cell is neutral, so any charge on the defect comes from the electrodes, whose Fermi level sets it. Every value is for this cell's 9.4 × 10¹³ defects per cm², with no correction to a lone defect. Inside the oxide that density favours smaller charges, lowers a positive defect's levels and raises a negative one's. No value has vibrations or temperature.", "known_errors": "Against 10 measured barriers for electrons, in stacks with stoichiometric interfaces, HSE06 was 1.34 eV off on average (42% of their size), mostly too low. That failed our check, as it did no better between like cases than predicting no change. Against 8 measured barriers for electrons, in stacks with oxidised interfaces, HSE06 was 0.80 eV off on average (25% of their size), mostly too low. That failed our check, as it did no better between like cases than predicting no change. A defect's shift of the barrier had the measured sign in 9 of 9 cases in HSE06, as a median over sites, though 7 of those medians were under 0.1 eV. No formation energy or size of a shift was checked. Where this model's barriers differ from a real gate's, a defect inside the oxide can take another charge there, and its energy differs by about its charge times that. In r²SCAN, doubling the cell's area (at one k-point) lowered the formation energies of charged defects inside the oxide by 0.07 to 0.21 eV in HfO₂ (four cases, averaging 3.5% of their mean size) and by 0.4 to 0.5 eV in SiO₂ (three, 23%). It moved two in amorphous Al₂O₃ by −0.1 and +0.7 eV, the second of which had rebuilt the small cell's glass, and two at an interface by up to 0.06 eV. A harder search, from other random starts, agreed within 0.02 eV in 22 of 23 sampled cases, and lowered one O vacancy in a glass by 1.4 eV (23%). Both used only PET-MAD. Further starts from another learned potential lowered 5 of 50 cases by over 0.1 eV, by a median of 0.4 eV (19%) and up to 4.8, and the method says whether this case had those. No search annealed, so a lower form can still be missed, above all in a glass.", "notes": ["The clean oxide has filled states of its own in its gap, 0.6 eV under the Fermi level in r²SCAN."], "conventions": "A formation energy exchanges atoms with O₂ molecules. Edges and peaks count from the Fermi level, and the near atoms' places from the defect, with z rising through the oxide from interface 1 to 2. The barrier runs from the Fermi level to the oxide's conduction edge, and HSE06's is for its own relaxed stack. The bands' shift fades towards a far electrode because the two are shorted. A peak is one in the density of Kohn–Sham states on the oxide's atoms near the defect, between −5 and +2.8 eV, and isn't a charge transition level. An orbital of both spins that lay wholly on those atoms would count as two states. The defect's charge state counts from the clean site, and is inferred from the count of electrons, the spin and the electrode's gain of Bader electrons, where those agree. Other charge states are given if they were found within 0.7 eV in r²SCAN, or 0.35 in HSE06. The electrode's gain is a tenth to four fifths of the charge, since the oxide's polarisation offsets part of it, and its outer layer can take part. The energy of moving this site's O atom elsewhere is the vacancy's formation energy plus that of the O in its new place, in a separate cell with r²SCAN's structure, so the two don't interact. A negative scavenging energy means that the electrode's interior would take it. An O that is added at the interface often takes another's site and pushes that one along it or into the oxide, so its energy depends on this model's structure.", "the_site_in_the_clean_stack_in_r²SCAN": [{"atom": "O217", "bonds_angstrom": ["Hf 2.14", "Hf 2.15", "Hf 2.23", "Hf 2.28"], "bader_charge": -1.39}], "formation_energy_eV": {"HSE06": 6.51, "LAK": 6.73, "r²SCAN": 6.81}, "inferred_charge_state": {"HSE06": "0", "LAK": "0", "r²SCAN": "0"}, "scavenging_energies_eV": {"on an inner site of the electrode's N, which is pushed towards the interface or into it": {"HSE06": 6.88, "LAK": 6.99, "r²SCAN": 6.9}, "in a vacancy of N that the electrode already has": {"HSE06": 2.5, "LAK": 2.29, "r²SCAN": 2.24}}, "agreement_of_the_functionals": {"formation_energy": "the same sign in all, with a spread of 0.30 eV, or 4% of its mean size"}, "relaxed_structure": {"HSE06": {"bonds_angstrom": {"Hf207": {"O224": 2.02, "O199": 2.09, "O211": 2.13, "O195": 2.14, "O213": 2.21, "O191": 2.32}, "Hf229": {"O245": 2.02, "O221": 2.04, "O233": 2.13, "O243": 2.14, "O213": 2.22, "O239": 2.24}, "Hf201": {"O186": 2.03, "O209": 2.06, "O197": 2.13, "O214": 2.14, "O191": 2.17, "O196": 2.24}, "Hf227": {"O211": 2.02, "O235": 2.07, "O223": 2.13, "O239": 2.14, "O214": 2.15, "O244": 2.25}}, "distances_across_the_vacancy_angstrom": {"Hf207–Hf227": {"now": 3.42, "clean": 3.43}, "Hf207–Hf229": {"now": 3.41, "clean": 3.44}, "Hf207–Hf201": {"now": 3.44, "clean": 3.45}, "Hf201–Hf227": {"now": 3.49, "clean": 3.48}, "Hf229–Hf227": {"now": 3.57, "clean": 3.59}, "Hf229–Hf201": {"now": 4.0, "clean": 4.0}}, "largest_move_of_a_host_atom_angstrom": {"within 5 Å": 0.05, "beyond": 0.02}, "near_atoms_angstrom": {"Hf207": [-1.21, 1.37, -1.09], "Hf229": [-1.29, 1.47], "Hf201": [1.35, -0.88, -1.54], "Hf227": [1.42, 1.41, 1.09], "O211": [0.53, 2.41, -0.43], "O239": [0.12, 0.5, 2.52], "O214": [2.59, -0.01, -0.02], "O213": [-2.62, 0.01, -0.07], "O191": [0.15, 0.47, -2.75], "O221": [-1.31, -2.6, 0.35], "O209": [1.33, -2.59, -0.4], "O197": [-0.36, -1.95, -2.23], "O224": [-2.12, 2.43, 0.37], "O245": [-0.34, -1.96, 2.9], "O243": [-2.48, 0.53, 2.55], "O195": [-2.48, 0.5, -2.57], "O234": [2.34, -1.99, 2.24], "O196": [2.8, 0.5, -2.54], "O244": [2.8, 0.49, 2.6], "O199": [-1.17, 3.12, -2.23], "O223": [3.17, 2.43, 0.44], "O235": [1.48, 3.08, 2.31], "O233": [-3.01, -1.92, 2.18], "O186": [2.27, -1.95, -2.99]}}, "r²SCAN": {"bonds_angstrom": {"Hf207": {"O224": 2.02, "O199": 2.09, "O195": 2.13, "O211": 2.14, "O213": 2.21, "O191": 2.31}, "Hf229": {"O245": 2.02, "O221": 2.05, "O233": 2.14, "O243": 2.14, "O213": 2.21, "O239": 2.23}, "Hf201": {"O186": 2.02, "O209": 2.06, "O197": 2.14, "O214": 2.14, "O191": 2.18, "O196": 2.24}, "Hf227": {"O211": 2.02, "O235": 2.07, "O239": 2.13, "O223": 2.13, "O214": 2.15, "O244": 2.25}}, "distances_across_the_vacancy_angstrom": {"Hf207–Hf227": {"now": 3.41, "clean": 3.43}, "Hf207–Hf229": {"now": 3.41, "clean": 3.43}, "Hf207–Hf201": {"now": 3.43, "clean": 3.44}, "Hf201–Hf227": {"now": 3.48, "clean": 3.47}, "Hf229–Hf227": {"now": 3.57, "clean": 3.59}, "Hf229–Hf201": {"now": 3.99, "clean": 4.0}}, "largest_move_of_a_host_atom_angstrom": {"within 5 Å": 0.05, "beyond": 0.02}}}, "electrons": {"HSE06": {"oxide_edges_nearest_the_defect_in_the_clean_stack_eV": {"valence": -4.62}, "those_edges_as_the_layer_of_defects_shifts_them_eV": {"valence": -4.64, "conduction": 1.04}, "peaks_that_it_adds_in_that_gap": [{"eV": -1.79, "state": "filled", "states_on_the_near_atoms": 1.8, "mostly_on": ["Hf207", "Hf229", "Hf201", "Hf227"]}], "bader_electrons_gained_by_the_electrode": 0.0, "bader_charges": {"Hf207": 2.03, "Hf229": 2.52, "Hf201": 2.61, "Hf227": 2.6}, "their_changes_from_the_clean_stack": {"Hf207": -0.74, "Hf229": -0.24, "Hf201": -0.16, "Hf227": -0.17}, "spin_on_the_near_atoms_muB": 0.0, "shift_of_the_oxide's_bands_eV_by_distance_from_that_interface": {"4 Å": 0.0, "7 Å": -0.01, "11 Å": -0.01, "14 Å": 0.0, "17 Å": 0.0}}, "LAK": {"oxide_edges_nearest_the_defect_in_the_clean_stack_eV": {"valence": -3.94}, "those_edges_as_the_layer_of_defects_shifts_them_eV": {"valence": -3.94, "conduction": 0.87}, "peaks_that_it_adds_in_that_gap": [{"eV": -1.57, "state": "filled", "states_on_the_near_atoms": 1.8, "mostly_on": ["Hf207", "Hf229", "Hf201", "Hf227"]}, {"eV": 0.81, "state": "empty", "states_on_the_near_atoms": 1.5, "mostly_on": ["Hf229", "Hf207", "Hf227", "Hf201"]}], "bader_electrons_gained_by_the_electrode": -0.01, "bader_charges": {"Hf207": 1.99, "Hf229": 2.53, "Hf201": 2.62, "Hf227": 2.62}, "their_changes_from_the_clean_stack": {"Hf229": -0.24, "Hf201": -0.16, "Hf227": -0.16}, "spin_on_the_near_atoms_muB": 0.0, "shift_of_the_oxide's_bands_eV_by_distance_from_that_interface": {"4 Å": 0.0, "7 Å": 0.0, "11 Å": 0.01, "14 Å": 0.01, "17 Å": 0.0}}, "r²SCAN": {"oxide_edges_nearest_the_defect_in_the_clean_stack_eV": {"valence": -3.8}, "those_edges_as_the_layer_of_defects_shifts_them_eV": {"valence": -3.8}, "peaks_that_it_adds_in_that_gap": [{"eV": -1.37, "state": "filled", "states_on_the_near_atoms": 1.8, "mostly_on": ["Hf207", "Hf229", "Hf201", "Hf227"]}], "bader_electrons_gained_by_the_electrode": 0.0, "bader_charges": {"Hf207": 2.02, "Hf229": 2.47, "Hf201": 2.56, "Hf227": 2.55}, "their_changes_from_the_clean_stack": {"Hf207": -0.7, "Hf229": -0.25, "Hf201": -0.17, "Hf227": -0.18}, "spin_on_the_near_atoms_muB": 0.0, "shift_of_the_oxide's_bands_eV_by_distance_from_that_interface": {"4 Å": 0.0, "7 Å": 0.0, "11 Å": 0.01, "14 Å": 0.01, "17 Å": 0.0}}}, "run_times": ["search of the defect's forms with the learned potential PET-MAD, 5 runs (287 to 289 atoms): 107 to 526 s each on 16 vCPUs (AMD EPYC).", "relaxation with r²SCAN, 15 runs (287 to 289 atoms): 193 to 706 s each on 16 vCPUs (AMD EPYC).", "single point with r²SCAN, 12 runs (287 to 289 atoms): 289 to 1,524 s each on 32 vCPUs (AMD EPYC, AMD EPYC 9755).", "relaxation with r²SCAN, 6 runs (287 atoms): 453 to 3,021 s each on 32 vCPUs (AMD EPYC, AMD EPYC 9755, Intel Xeon).", "relaxations with a learned potential, and not DFT, 5 runs (287 to 289 atoms): 6 to 16 s each on one shared H100.", "single point with HSE06, 6 runs (287 to 289 atoms): 215 to 314 s each on one H200.", "relaxation with HSE06 (288 atoms): 38 s on one H200.", "relaxation with HSE06, 3 runs (287 atoms): 957 to 4,715 s each on 60 vCPUs (AMD EPYC, Intel Xeon).", "single point with HSE06 (287 atoms): 219 s on one H100.", "single point with LAK, 6 runs (287 to 289 atoms): 785 to 1,708 s each on 32 vCPUs (AMD EPYC, AMD EPYC 9755, Intel Xeon).", "survey of an interstitial's places with the learned potential PET-MAD, 2 runs (289 atoms): 107 to 185 s each on 16 vCPUs (AMD EPYC).", "single point with PBEsol, 5 runs (287 to 289 atoms): 450 to 1,137 s each on 32 vCPUs (AMD EPYC)."]}